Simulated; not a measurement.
{"formula": "Ti8GeSb2", "space_group": "C2/m", "property": "Mössbauer parameters", "of": {"nucleus": "121Sb"}, "method": {"name": "r²SCAN", "program": "dft", "known_error": "In our tests its isomer shifts missed 16 measured ones by 0.5 mm/s on average, and its quadrupole couplings missed 83 measured ones of various elements, three of them Sb's, by 10% in the median."}, "notes": ["The parameters are for atoms at rest. Velocities are for the γ ray of 37.13 keV. The coupling is eQVzz, for the ground level's tabulated quadrupole moment Q of −543 mb (Stone, IAEA, INDC(NDS)-0833, 2021).", "The hyperfine field rests on the calculated magnetic order, leaves out its orbital and dipolar parts, and isn't given as a value. At Sb in Pd₂MnSb it was 15% too large (Phys. Rev. C 13, OSTI 7362589).", "The isomer shift is against InSb, from the density at the nucleus by a straight line that is fitted to the measured shifts of 16 sites. In our tests that line put InSb itself at +0.47 mm/s, and not at zero. How well it ranks similar crystals hasn't been tested.", "Spin–orbit coupling is left out, which can move the gradients at and beside Sb. In our tests it moved some heavy elements' by next to nothing, and Bi's in Bi₂Se₃ by over half.", "The gradients are those of the magnetic state, whose order, uneven filling of the orbitals or slight distortion can give a site a gradient or an asymmetry that the structure's symmetry forbids.", "A range runs over a site's atoms, which the magnetic state makes differ.", "The remaining notes are on the crystal's structure and ground state.", "r²SCAN can give a metal moments that are too large, or that the real one lacks, and can choose the wrong order."], "caution": "The crystal's structure or ground state is in some doubt; see the notes after the results.", "values": {"sites": {"Sb": {"isomer_shift_mm_per_s": {"from": 2.37, "to": 2.39}, "quadrupole_coupling_mm_per_s": {"from": 1.79, "to": 1.84}, "Vzz_1e21_V_per_m2": {"from": -4.2, "to": -4.07}, "asymmetry": {"from": 0.59, "to": 0.72}, "Vzz_axis": "along b", "contact_hyperfine_field_T": null}}}, "structure": {"cell": {"a": 15.746, "b": 4.713, "c": 5.187, "beta": 94.72}, "sites": [["Ti", "4i", 0.0862, 0, 0.5433], ["Ti", "4i", 0.1675, 0, 0.0996], ["Ti", "4i", 0.2659, 0, 0.6656], ["Ti", "4i", 0.4581, 0, 0.7456], ["Ge", "2a", 0, 0, 0], ["Sb", "4i", 0.3485, 0, 0.2104]], "relaxed_in": "r²SCAN", "starting_structure": "a calculated one from the Alexandria database"}, "ground_state": {"method": "r²SCAN", "program": "dft", "energy_above_hull_meV_per_atom": 85, "magnetic_order": "ferrimagnetic"}, "notes_on_the_results": {"notes": ["At Sb the calculation gives a contact hyperfine field of −3.5 to +2.0 T, counted as positive along the crystal's net spin moment.", "By Löwdin's projections, Sb's valence shell holds 1.52 s and 3.82 p electrons, of which the p orbital along the axis of Vzz holds 1.29 electrons, and the two across it 1.27 each on average. These counts move charge from anions to cations, so they compare only between sites with like neighbours, and to about 0.03 electron. In our tests an imbalance of under 0.2 electron followed the gradient poorly. In a few test crystals an s electron was worth about −19 mm/s of shift, and a p electron +1.", "The remaining notes are on the crystal's structure and ground state.", "In its magnetic order, a distortion shifts atoms by up to 0.01 Å, which is averaged out in the structure that is given."]}, "run_times": {"this_property": ["r²SCAN single point with electric field gradients, 2 runs (11 atoms, spin-polarised): 87 s (480 k-points) and 4.6 min (972 k-points) on 16 vCPUs.", "r²SCAN single point (11 atoms, 480 k-points, spin-polarised): 2.3 min on 16 vCPUs (AMD EPYC).", "Together these used 2.2 vCPU-hours."]}}